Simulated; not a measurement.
{"material": "amorphous SiO₂/largely crystalline HfO₂ with an oxide layer of 75% Sm and 25% Ta", "family": "dipole layers between amorphous silica and largely crystalline hafnia", "design": {"dopant": "Sm", "codopant": "Ta", "share": 25}, "added_cations_1e14_per_cm2": {"Sm": 5.44, "Ta": 1.81}, "method": "Learned potentials made this structure. NEP89 quenched the two films, and PET-MAD relaxed them, and then, with every mass set to 25 u, melted the middle of the stack at 5000 K, held it at 3200 K for 4.5 ps, cooled it to 1400 K in 9 ps and then to 100 K, and relaxed it. r²SCAN in our DFT code at 500 eV (PAW, Γ point, dipole correction) then relaxed it for up to 12 steps, towards 0.12 eV/Å. Atoms tagged 0 stayed where the potentials put them, and those tagged 2 moved as one body. The undoped stacks' and crystalline oxides' values were calculated beforehand in our DFT code, with the same PAW files. A threshold shift is the vacuum step of a blank, which is the same stack with a layer of HfO₂, less this stack's. The learned potential is poor for open 4f shells, so it melted Y in place of Sm, and only the DFT relaxation tells the two apart. There Sm is trivalent, with its 4f electrons held in the core, so their levels are left out of the gap.", "check_against_measurements": "This method missed its check: for six elements, differences between mean shifts were 0.32 V off, where 0.25 was allowed and predicting no change gives 0.44. That supports a large change's direction, and not its size. The other quantities are unchecked. No measured shift was compared for Sm.", "limits": "There is no silicon channel, gate metal or fixed charge, and the layer was put at the interface by hand. The potentials have no explicit long-range electrostatics. PET-MAD's energies favour large dipoles more than r²SCAN's do, so it probably exaggerates differences between layers. The slab's free faces can set its gap. The melt's height is fixed by an assumed volume for each oxide, which the added thickness mostly repeats.", "note": "This is one small glass. Its step scatters from glass to glass by 0.6 to 1.2 V, depending on the layer, so only the mean of many is a prediction. A state's shares are as our DFT code divides it among the atoms, and another division would give other shares.", "caution": "Some of these results are doubtful; see the notes after them.", "zero_of_the_shifts": "The blank only adds HfO₂ to HfO₂, which should shift nothing, yet its vacuum step lies 0.26 ± 0.05 V from that of the stack with no layer, for an unknown cause. So the zero of these shifts is unsure by about that much, and those from the blank were mostly more negative than the measured ones.", "threshold_shift_of_all_cells_V": {"mean": -0.351, "standard_error": 0.07, "cells": 128, "mean_from_the_stack_with_no_layer": -0.087}, "r2SCAN": {"vacuum_step_hafnia_less_silica_eV": -1.814, "slab_gap_eV": 4.101, "highest_filled_state_shares": {"O": 0.95, "Si": 0.01, "Hf": 0.02, "Ta": 0.0, "Sm": 0.02}, "lowest_empty_state_shares": {"O": 0.39, "Si": 0.0, "Hf": 0.6, "Ta": 0.0, "Sm": 0.0}, "threshold_shift_V": 0.352, "largest_force_left_eV_per_angstrom": 0.066, "dopants": {"Sm": {"effective_coordination_number": 5.31, "oxygen_bond_angstrom": 2.323, "share_of_its_oxygens_on_Si": 0.58, "share_of_its_oxygens_on_Hf": 0.33}, "Ta": {"effective_coordination_number": 4.44, "oxygen_bond_angstrom": 1.878, "share_of_its_oxygens_on_Si": 0.38, "share_of_its_oxygens_on_Hf": 0.25}}, "Si_O_Si_bridges": 41, "oxygens_on_one_Si": 14, "O_O_bonds": 0}, "structure_from_the_learned_potentials": {"cell_angstrom": [10.5, 10.5, 30.0], "elements": "O Si O O O O O O O O O O O Si Si Si O O Si Si O O O O Si Si O Si Si O Si O Si O O O O Si O Si Si O O O Si O O O O O Si O O O O O O O Si O Si O Si O O Si Si Si Si O O O Hf O O Hf Hf O O O O O O O O O O O O Hf O O O Hf O Hf O O O O O O Hf O Hf O O Hf Hf Hf O O Hf O O O Hf Hf O O O O Hf O Hf Hf O Hf O Hf O Hf O O Hf Hf O O O Hf O O O Hf Ta O O O O Ta O O O O Sm O Sm O Sm Sm Sm O O Sm O O", "tags": "0110011100010000110011011111000110010011100000101001011000011110001100111112112222211121222111121121222111221121222211221121212211222112221112121111111111111111111111", "positions_angstrom": [[9.02, 7.674, 6.328], [0.27, 5.596, 11.338], [3.223, 7.465, 11.008], [6.569, 7.898, 8.938], [5.704, 0.952, 7.979], [1.073, 0.247, 12.014], [9.94, 8.8, 13.176], [2.731, 1.389, 10.322], [7.184, 9.766, 6.39], [5.627, 4.313, 5.762], [6.888, 3.154, 7.646], [1.565, 2.773, 12.196], [9.786, 10.264, 6.287], [10.114, 6.482, 6.666], [3.222, 9.884, 6.608], [6.782, 3.162, 6.018], [2.335, 2.383, 18.234], [2.366, 4.436, 13.833], [4.653, 4.762, 7.027], [9.652, 3.538, 6.302], [5.585, 5.725, 10.521], [0.568, 7.131, 10.77], [3.261, 10.345, 8.16], [5.752, 3.009, 10.019], [8.511, 8.403, 12.525], [1.925, 7.77, 10.052], [1.792, 9.389, 9.904], [2.314, 3.741, 17.34], [9.175, 4.836, 8.924], [6.327, 1.685, 5.528], [5.993, 0.391, 6.456], [6.876, 10.107, 10.256], [4.862, 1.156, 13.587], [0.166, 2.249, 6.161], [3.303, 5.57, 6.603], [10.122, 5.307, 12.796], [5.41, 5.811, 7.993], [2.508, 6.942, 7.02], [5.107, 8.994, 12.025], [5.589, 4.208, 11.183], [7.715, 8.858, 9.619], [2.224, 7.022, 8.612], [3.272, 8.268, 6.527], [9.987, 6.098, 8.258], [8.67, 9.215, 6.818], [1.891, 0.118, 5.986], [8.466, 8.174, 10.902], [4.352, 3.371, 7.864], [5.759, 1.068, 12.193], [10.084, 5.055, 5.856], [0.534, 0.724, 6.69], [9.895, 4.627, 10.339], [1.067, 7.062, 6.308], [0.434, 7.326, 17.247], [6.596, 4.232, 12.42], [8.748, 9.251, 8.44], [8.274, 3.358, 5.446], [9.363, 3.619, 7.885], [5.638, 2.512, 8.452], [4.092, 3.941, 11.92], [6.254, 10.111, 11.745], [6.279, 5.416, 15.321], [2.516, 4.141, 12.267], [4.597, 10.316, 5.888], [0.81, 0.624, 8.32], [6.348, 6.304, 9.193], [2.218, 1.329, 11.875], [3.797, 8.007, 12.418], [2.168, 0.381, 9.209], [7.698, 5.417, 9.188], [7.783, 7.239, 13.349], [1.824, 5.092, 11.213], [1.95, 5.525, 20.413], [2.592, 8.868, 13.088], [7.33, 8.767, 20.963], [2.01, 0.771, 24.121], [9.168, 0.356, 20.493], [2.125, 7.478, 19.602], [3.759, 7.17, 24.553], [3.759, 9.977, 24.494], [7.258, 9.979, 24.501], [7.261, 1.92, 24.552], [3.76, 4.727, 24.499], [6.985, 0.884, 20.223], [7.212, 3.499, 20.954], [3.894, 8.744, 20.865], [9.0, 4.774, 22.545], [3.947, 6.012, 20.504], [9.009, 7.495, 22.737], [9.009, 0.773, 24.123], [5.508, 10.022, 22.54], [8.752, 5.643, 15.998], [6.304, 7.811, 16.587], [5.334, 10.296, 20.482], [5.674, 6.131, 18.672], [2.01, 6.022, 24.126], [3.575, 4.113, 16.462], [7.82, 9.693, 15.669], [8.999, 10.023, 22.539], [0.575, 0.897, 14.488], [7.258, 4.73, 24.507], [5.509, 4.774, 22.544], [5.511, 0.772, 24.125], [0.025, 8.716, 20.904], [7.226, 2.415, 18.859], [7.123, 1.096, 17.357], [3.76, 1.918, 24.551], [0.26, 3.358, 23.025], [1.902, 9.469, 20.355], [5.695, 4.874, 20.32], [2.007, 4.769, 22.543], [9.113, 2.238, 19.722], [3.762, 8.608, 23.022], [2.01, 2.243, 22.734], [5.51, 7.495, 22.74], [2.007, 10.018, 22.538], [4.265, 7.51, 19.087], [9.041, 4.333, 20.405], [0.258, 9.977, 24.491], [0.261, 7.17, 24.551], [0.698, 0.734, 20.499], [8.883, 9.697, 18.95], [0.26, 8.607, 23.021], [3.47, 7.599, 17.248], [7.26, 3.363, 23.028], [8.753, 7.6, 20.094], [7.261, 7.171, 24.554], [3.76, 3.359, 23.025], [0.56, 3.654, 20.855], [7.374, 9.318, 17.543], [0.262, 1.918, 24.55], [9.008, 6.024, 24.128], [5.512, 2.245, 22.739], [5.576, 3.44, 18.958], [7.056, 5.995, 17.065], [5.511, 6.023, 24.129], [9.01, 2.247, 22.737], [0.259, 4.728, 24.496], [8.218, 7.405, 18.18], [2.161, 2.203, 20.16], [3.465, 3.544, 20.897], [2.01, 7.492, 22.736], [1.571, 9.136, 15.44], [7.259, 8.612, 23.025], [1.821, 8.465, 17.141], [7.494, 9.706, 12.771], [1.927, 4.863, 18.541], [0.913, 3.785, 16.443], [1.843, 9.849, 18.399], [0.978, 9.763, 13.695], [4.456, 7.006, 13.511], [8.261, 4.336, 18.42], [3.333, 1.137, 13.041], [3.503, 0.684, 20.36], [10.21, 5.362, 17.508], [10.241, 5.976, 19.928], [8.09, 5.006, 13.869], [5.371, 10.424, 14.507], [6.139, 8.297, 14.497], [0.419, 3.064, 14.387], [4.479, 4.542, 14.562], [5.333, 2.445, 14.431], [5.544, 9.208, 18.802], [7.345, 1.268, 15.173], [7.612, 5.966, 20.542], [8.756, 2.907, 14.558]]}, "structure_after_r2SCAN": {"cell_angstrom": [10.5, 10.5, 30.0], "elements": "O Si O O O O O O O O O O O Si Si Si O O Si Si O O O O Si Si O Si Si O Si O Si O O O O Si O Si Si O O O Si O O O O O Si O O O O O O O Si O Si O Si O O Si Si Si Si O O O Hf O O Hf Hf O O O O O O O O O O O O Hf O O O Hf O Hf O O O O O O Hf O Hf O O Hf Hf Hf O O Hf O O O Hf Hf O O O O Hf O Hf Hf O Hf O Hf O Hf O O Hf Hf O O O Hf O O O Hf Ta O O O O Ta O O O O Sm O Sm O Sm Sm Sm O O Sm O O", "tags": "0110011100010000110011011111000110010011100000101001011000011110001100111112112222211121222111121121222111221121222211221121212211222112221112121111111111111111111111", "positions_angstrom": [[9.02, 7.674, 6.328], [0.332, 5.628, 11.265], [3.266, 7.481, 10.944], [6.569, 7.898, 8.938], [5.704, 0.952, 7.979], [1.075, 0.339, 11.982], [10.0, 8.881, 13.145], [2.762, 1.407, 10.292], [7.184, 9.766, 6.39], [5.627, 4.313, 5.762], [6.888, 3.154, 7.646], [1.609, 2.849, 12.134], [9.786, 10.264, 6.287], [10.114, 6.482, 6.666], [3.222, 9.884, 6.608], [6.782, 3.162, 6.018], [2.578, 2.53, 18.169], [2.432, 4.603, 13.698], [4.653, 4.762, 7.027], [9.652, 3.538, 6.302], [5.6, 5.738, 10.524], [0.588, 7.169, 10.744], [3.261, 10.345, 8.16], [5.795, 3.012, 10.008], [8.56, 8.551, 12.484], [1.947, 7.793, 10.03], [1.798, 9.407, 9.911], [2.56, 3.894, 17.292], [9.175, 4.836, 8.924], [6.327, 1.685, 5.528], [5.993, 0.391, 6.456], [6.866, 10.155, 10.208], [4.861, 1.186, 13.576], [0.166, 2.249, 6.161], [3.303, 5.57, 6.603], [10.28, 5.353, 12.759], [5.41, 5.811, 7.993], [2.508, 6.942, 7.02], [5.164, 9.012, 11.965], [5.605, 4.21, 11.146], [7.698, 8.891, 9.603], [2.224, 7.022, 8.612], [3.272, 8.268, 6.527], [9.987, 6.098, 8.258], [8.67, 9.215, 6.818], [1.891, 0.118, 5.986], [8.502, 8.267, 10.877], [4.352, 3.371, 7.864], [5.716, 1.106, 12.154], [10.084, 5.055, 5.856], [0.534, 0.724, 6.69], [9.885, 4.649, 10.346], [1.067, 7.062, 6.308], [0.633, 7.634, 17.178], [6.554, 4.245, 12.429], [8.748, 9.251, 8.44], [8.274, 3.358, 5.446], [9.363, 3.619, 7.885], [5.638, 2.512, 8.452], [4.104, 3.938, 11.816], [6.268, 10.172, 11.707], [6.374, 5.765, 15.245], [2.55, 4.217, 12.154], [4.597, 10.316, 5.888], [0.81, 0.624, 8.32], [6.348, 6.304, 9.193], [2.245, 1.395, 11.841], [3.832, 8.063, 12.337], [2.168, 0.381, 9.209], [7.698, 5.417, 9.188], [7.841, 7.368, 13.273], [1.865, 5.1, 11.038], [2.211, 5.704, 20.341], [2.636, 8.958, 12.959], [7.601, 8.918, 20.878], [2.276, 0.929, 24.032], [9.428, 0.504, 20.405], [2.387, 7.664, 19.473], [4.025, 7.328, 24.463], [4.024, 10.134, 24.404], [7.523, 10.136, 24.412], [7.526, 2.078, 24.462], [4.025, 4.885, 24.409], [7.251, 1.025, 20.162], [7.466, 3.638, 20.868], [4.155, 8.904, 20.777], [9.265, 4.932, 22.456], [4.188, 6.197, 20.434], [9.274, 7.653, 22.648], [9.274, 0.931, 24.034], [5.774, 10.18, 22.45], [8.9, 5.748, 15.901], [6.49, 7.962, 16.674], [5.579, 10.469, 20.405], [5.895, 6.243, 18.622], [2.275, 6.179, 24.036], [3.808, 4.265, 16.403], [8.002, 9.752, 15.614], [9.264, 10.18, 22.45], [0.563, 0.951, 14.443], [7.523, 4.887, 24.417], [5.774, 4.931, 22.455], [5.776, 0.93, 24.035], [0.298, 8.869, 20.824], [7.473, 2.55, 18.783], [7.334, 1.186, 17.315], [4.025, 2.076, 24.462], [0.526, 3.516, 22.936], [2.166, 9.638, 20.264], [5.903, 4.993, 20.245], [2.273, 4.927, 22.453], [9.369, 2.384, 19.626], [4.027, 8.765, 22.933], [2.276, 2.401, 22.644], [5.775, 7.652, 22.65], [2.272, 10.176, 22.449], [4.528, 7.675, 18.976], [9.285, 4.474, 20.316], [0.523, 10.135, 24.401], [0.526, 7.328, 24.462], [0.956, 0.895, 20.421], [9.165, 9.829, 18.876], [0.526, 8.764, 22.932], [3.716, 7.758, 17.137], [7.525, 3.521, 22.939], [9.019, 7.74, 20.024], [7.526, 7.329, 24.464], [4.026, 3.516, 22.936], [0.823, 3.806, 20.77], [7.624, 9.466, 17.499], [0.527, 2.076, 24.461], [9.274, 6.182, 24.039], [5.777, 2.403, 22.65], [5.809, 3.548, 18.894], [7.251, 6.144, 17.025], [5.776, 6.18, 24.04], [9.275, 2.404, 22.648], [0.524, 4.886, 24.407], [8.488, 7.502, 18.112], [2.409, 2.367, 20.093], [3.746, 3.712, 20.815], [2.275, 7.65, 22.646], [1.851, 9.355, 15.37], [7.525, 8.77, 22.936], [2.088, 8.682, 17.071], [7.547, 9.855, 12.723], [2.212, 5.026, 18.489], [1.156, 3.939, 16.414], [2.161, 10.067, 18.323], [1.042, 9.847, 13.653], [4.435, 7.033, 13.426], [8.468, 4.476, 18.352], [3.316, 1.199, 13.052], [3.756, 0.856, 20.302], [10.441, 5.603, 17.439], [10.503, 6.137, 19.88], [8.196, 5.127, 13.762], [5.353, 10.443, 14.475], [6.134, 8.263, 14.521], [0.534, 3.19, 14.363], [4.622, 4.679, 14.391], [5.366, 2.476, 14.388], [5.784, 9.374, 18.748], [7.454, 1.335, 15.041], [7.87, 6.103, 20.462], [8.831, 3.031, 14.496]]}, "notes_on_the_results": {"known_limit": "Where our DFT code holds a lanthanide's 4f shell in the core, it uses pslibrary's PAW files with an added f projector. That projector was set by agreement with VASP, so a repeat in VASP isn't wholly independent. "}, "run_times": ["melt and quench of 2 cells with the learned potential PET-MAD, 64 runs (166 atoms): 3,091 to 5,809 s each on 4 vCPUs (AMD EPYC, Intel Xeon).", "r²SCAN relaxation in our DFT code, 128 runs (166 atoms): 147 to 1,119 s each on 16 vCPUs (AMD EPYC, Intel Xeon).", "HSE06 single point in our DFT code, 4 runs (166 atoms): 480 to 665 s each on 16 vCPUs (AMD EPYC)."]}